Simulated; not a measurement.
{"property": "core-level binding energies and their shifts (XPS)", "surface": "bare W(110)", "species": "What this step leaves on the surface.", "step": "Dissociative adsorption, on bare W(110): GaMe₃ dissociates at its bond to Me", "equation": "GaMe₃ → GaMe₂* + Me*", "notation": "A star marks what is bound to the surface. Me is methyl.", "molecules": ["GaMe₃, trimethylgallium (TMGa)"], "structure_from": "r²SCAN+rVV10 in our DFT code relaxed it, after a search with a learned potential. In that functional the step's energy is -3.15 eV, where a negative one is downhill. That doesn't show that the step occurs, and the product may have lower forms.", "series": ["Core levels after a step on several surfaces: GaMe₃ dissociates at its bond to Me, changing the surface", "Core levels after a step on bare W(110): MMe₃ dissociates at its bond to Me, changing the central atom M"], "slab": "The slab was cut from the bulk crystal, with 4 atomic layers. The lowest 2 are held at the bulk's places. Here its cell has 64 W, Ga, 3 C and 9 H in all, on 1.13 nm², which makes 0.88 of the added species per nm².", "definition": "A binding energy is the energy that takes one electron out of that atom's core shell, with the other electrons relaxed and the nuclei held, as in the main line of an X-ray photoelectron spectrum (XPS). It counts from the Fermi level. For a shift from a gas, the clean face's work function is added. A shift is this line less the other, so that a positive one is a higher binding energy. Its initial-state part is the change in the depth of the shell's Kohn–Sham level without a hole, and its final-state part is the rest, which is negative where the hole is better screened. Satellites, multiplets and vibrations are left out.", "method": "Plane-wave PAW DFT in VASP 6.6.1, in r²SCAN, RPBE and PBEsol, all on that one structure, with a cutoff of 450 eV, real-space projectors, Gaussian smearing of 0.15 eV, a Γ-centred 3×3 mesh, and the Coulomb kernel cut off across the vacuum. The PAW files are W_sv_GW, Ga_d, C and H. Each energy is the difference of two self-consistent total energies, with and without the hole (ΔSCF). The hole is spherical and has no spin, and the rest of the core is frozen. The runs have no spin. The electron goes to the Fermi level. Our own classical correction, for a charge and its mirror image with the calculated dipole, takes out the repulsion of the hole's periodic images. Charges are Bader's, from critic2, and count the hole's own. They're only a rough guide to a shift, since a hole makes its atom's basin swell, and the border between two atoms of one element moves easily. So a species' gain of Bader electrons overstates what the hole draws from the slab, most of all where its atom is bonded to the surface. A bond here is a distance within about 0.4 Å of the sum of two covalent radii.", "scale": "The calculation gives only differences, so each functional is made to match one measured line of each element, which no shift depends on: Ga 2p3/2 at 1116.4 eV from the Fermi level in gallium (as given by the X-Ray Data Booklet); C 1s at 290.84 eV in CH4 gas (as given by Wang and Chong, 2025); W 4f7/2 at 31.4 eV from the Fermi level in tungsten (as given by the X-Ray Data Booklet).", "known_errors": "Our lab check was on faces of metals, clean and with atoms or small molecules. r²SCAN missed 19 measured shifts of the substrate's own top atoms by 0.07 eV on average, or 20% of their mean size (RPBE by 0.06 eV and PBEsol by 0.06 eV), and by 0.1 at most, and had the right sign in 15 of the 15 of 0.2 eV or more. It missed 34 binding energies by 0.20 eV on average, or 0.05% (RPBE by 0.26 eV and PBEsol by 0.27 eV), and by 0.7 at most. In a change of those from one species or surface to another it missed by 0.29 eV, or 23% of the changes' mean size. That met our own marks. It had no case like this one, with such a species on this sort of substrate, so these values' errors may be larger. The scale of Ga is set in a metallic crystal, and carries over to other materials less well. On such scales r²SCAN's binding energies of gases were off from measurements by -0.1 to +0.1 eV for Sn, -1.2 to -0.3 eV for Ti, -1.1 to -0.3 eV for Cr, +0.3 to +0.4 eV for Fe and +0.2 to +0.9 eV for Co (at most 0.3%), and no other element was tested. A distance between such a line and another element's has that error too, and shifts between like compounds should be surer. On the molecules by which we chose the PAW files, r²SCAN's shifts differed on average from those of all-electron PySCF, whose whole core relaxes, by 0.04 eV for Ga (2%; 4 molecules; 0.29 eV in the final-state part alone), 0.05 eV for C (1%; 10 molecules; 0.03 eV in the final-state part alone) and 0.07 eV for W (1%; 4 molecules; 0.03 eV in the final-state part alone). In tests on Al, Cu or Ru, a line moved by 0.02 eV on average and 0.07 at most with the holes twice as far apart, at the same coverage (6 holes, in PBEsol); by 0.01 eV on average and 0.02 at most with a finer k-mesh (6 holes, in PBEsol); by 0.04 eV on average and 0.14 at most with a cutoff of 600 eV and exact projectors (6 holes, in r²SCAN). At the top of a tall species the holes' distance moved one by 0.11 eV. No thicker slab of a metal was tested. No shift of a surface species from a free molecule was checked against measurements, and such a one also has the error of the face's vacuum level. The lines are for this coverage, and include the field of the species in the other cells. In three PBEsol tests outside metals, a quarter of the coverage moved a line by 0.14 to 0.37 eV, or 14 to 27% of the species' change to the vacuum level. A line also depends on its structure: bonds 0.02 Å shorter moved one molecule's Hf 4f by 0.22 eV.", "substrate": {"about": "Its own lines are of a hole in a supercell of 64 atoms of the bulk crystal, at the slab's calculated lattice. The scales' crystals have lattices of their own, so even a pure metal's line can differ a little from the one that sets its scale.", "binding_energy_eV": {"W 4f7/2": {"r²SCAN": 31.39, "RPBE": 31.39, "PBEsol": 31.39}}, "clean_face's_work_function_eV": {"r²SCAN": 4.92, "RPBE": 4.68, "PBEsol": 4.92}, "work_function_with_the_species_in_r²SCAN_eV": 4.25}, "lines": [{"line": "Ga 2p3/2", "atom": "Ga1", "which_is": "Ga in C2H6Ga, bonded to 2 C, and to 4 W of the surface", "atoms_like_it_with_itself": 1, "bond_lengths_ang": {"C": [1.97, 2.04], "surface W": [2.61, 2.62, 3.01, 3.12]}, "height_over_the_clean_face's_outermost_heavy_atom_ang": 2.1, "binding_energy_eV": {"r²SCAN": 1116.1, "RPBE": 1116.1, "PBEsol": 1116.09}, "shifts": [{"from": "free GaMe3's Ga bonded to 3 C", "eV": {"r²SCAN": -2.15, "RPBE": -2.22, "PBEsol": -2.06}, "initial-state_part_in_r²SCAN_eV": 1.17, "final-state_part_in_r²SCAN_eV": -3.32}], "in_r²SCAN": {"bader_charge_without_and_with_the_hole_e": [0.52, 0.41], "species'_gain_of_bader_electrons_with_the_hole": 1.03, "correction_for_the_hole's_images_already_included_eV": -0.01}}, {"line": "C 1s", "atom": "C2", "which_is": "C in CH3, bonded to 3 H, and to 3 W of the surface", "atoms_like_it_with_itself": 1, "bond_lengths_ang": {"H": [1.11, 1.12, 1.12], "surface W": [2.27, 2.42, 2.42]}, "height_over_the_clean_face's_outermost_heavy_atom_ang": 1.7, "binding_energy_eV": {"r²SCAN": 284.44, "RPBE": 284.51, "PBEsol": 284.56}, "shifts": [{"from": "free GaMe3's C bonded to 3 H and Ga", "eV": {"r²SCAN": -0.22, "RPBE": -0.36, "PBEsol": -0.2}, "initial-state_part_in_r²SCAN_eV": 2.83, "final-state_part_in_r²SCAN_eV": -3.05}], "in_r²SCAN": {"bader_charge_without_and_with_the_hole_e": [-0.66, -1.3], "species'_gain_of_bader_electrons_with_the_hole": 0.65, "correction_for_the_hole's_images_already_included_eV": 0.0}}, {"line": "C 1s", "atom": "C3", "which_is": "C in C2H6Ga, bonded to 3 H and Ga, and to W of the surface", "atoms_like_it_with_itself": 1, "bond_lengths_ang": {"H": [1.09, 1.09, 1.1], "Ga": [2.04], "surface W": [2.64]}, "height_over_the_clean_face's_outermost_heavy_atom_ang": 2.8, "binding_energy_eV": {"r²SCAN": 283.38, "RPBE": 283.46, "PBEsol": 283.5}, "shifts": [{"from": "free GaMe3's C bonded to 3 H and Ga", "eV": {"r²SCAN": -1.28, "RPBE": -1.41, "PBEsol": -1.25}, "initial-state_part_in_r²SCAN_eV": 1.58, "final-state_part_in_r²SCAN_eV": -2.86}], "in_r²SCAN": {"bader_charge_without_and_with_the_hole_e": [-0.54, -1.25], "species'_gain_of_bader_electrons_with_the_hole": 0.62, "correction_for_the_hole's_images_already_included_eV": -0.02}}, {"line": "C 1s", "atom": "C4", "which_is": "C in C2H6Ga, bonded to 3 H and Ga", "atoms_like_it_with_itself": 1, "bond_lengths_ang": {"H": [1.09, 1.09, 1.09], "Ga": [1.97]}, "height_over_the_clean_face's_outermost_heavy_atom_ang": 3.7, "binding_energy_eV": {"r²SCAN": 283.42, "RPBE": 283.52, "PBEsol": 283.53}, "shifts": [{"from": "free GaMe3's C bonded to 3 H and Ga", "eV": {"r²SCAN": -1.24, "RPBE": -1.36, "PBEsol": -1.23}, "initial-state_part_in_r²SCAN_eV": 1.1, "final-state_part_in_r²SCAN_eV": -2.34}], "in_r²SCAN": {"bader_charge_without_and_with_the_hole_e": [-0.32, -1.19], "species'_gain_of_bader_electrons_with_the_hole": 0.67, "correction_for_the_hole's_images_already_included_eV": -0.09}}, {"line": "W 4f7/2", "atom": "W5", "which_is": "surface W bonded to H and 10 W, and to C of the species", "atoms_like_it_with_itself": 2, "bond_lengths_ang": {"H": [2.21], "W": "2.70 to 3.15", "species C": [2.42]}, "height_over_the_clean_face's_outermost_heavy_atom_ang": 0.0, "binding_energy_eV": {"r²SCAN": 31.24, "RPBE": 31.24, "PBEsol": 31.24}, "shifts": [{"from": "the substrate's own line", "eV": {"r²SCAN": -0.15, "RPBE": -0.15, "PBEsol": -0.15}, "initial-state_part_in_r²SCAN_eV": 0.01, "final-state_part_in_r²SCAN_eV": -0.16}], "in_r²SCAN": {"bader_charge_without_and_with_the_hole_e": [0.12, -0.46], "correction_for_the_hole's_images_already_included_eV": 0.0}}, {"line": "W 4f7/2", "atom": "W6", "which_is": "surface W bonded to 10 W, and to Ga and C of the species", "atoms_like_it_with_itself": 1, "bond_lengths_ang": {"W": "2.70 to 3.25", "species Ga": [2.61], "species C": [2.64]}, "height_over_the_clean_face's_outermost_heavy_atom_ang": 0.1, "binding_energy_eV": {"r²SCAN": 31.33, "RPBE": 31.33, "PBEsol": 31.33}, "shifts": [{"from": "the substrate's own line", "eV": {"r²SCAN": -0.06, "RPBE": -0.07, "PBEsol": -0.06}, "initial-state_part_in_r²SCAN_eV": 0.09, "final-state_part_in_r²SCAN_eV": -0.15}], "in_r²SCAN": {"bader_charge_without_and_with_the_hole_e": [0.13, -0.47], "correction_for_the_hole's_images_already_included_eV": 0.0}}, {"line": "W 4f7/2", "atom": "W7", "which_is": "surface W bonded to 10 W, and to Ga of the species", "atoms_like_it_with_itself": 3, "bond_lengths_ang": {"W": "2.67 to 3.18", "species Ga": [3.01]}, "height_over_the_clean_face's_outermost_heavy_atom_ang": 0.0, "binding_energy_eV": {"r²SCAN": 31.14, "RPBE": 31.15, "PBEsol": 31.16}, "shifts": [{"from": "the substrate's own line", "eV": {"r²SCAN": -0.25, "RPBE": -0.24, "PBEsol": -0.23}, "initial-state_part_in_r²SCAN_eV": -0.09, "final-state_part_in_r²SCAN_eV": -0.16}], "in_r²SCAN": {"bader_charge_without_and_with_the_hole_e": [-0.01, -0.61], "range_of_the_like_atoms'_initial-state_shifts_from_this_one_eV": [-0.05, 0.02], "correction_for_the_hole's_images_already_included_eV": 0.0}}, {"line": "W 4f7/2", "atom": "W8", "which_is": "surface W bonded to 10 W, and to C of the species", "atoms_like_it_with_itself": 1, "bond_lengths_ang": {"W": "2.68 to 3.16", "species C": [2.27]}, "height_over_the_clean_face's_outermost_heavy_atom_ang": 0.0, "binding_energy_eV": {"r²SCAN": 31.19, "RPBE": 31.19, "PBEsol": 31.2}, "shifts": [{"from": "the substrate's own line", "eV": {"r²SCAN": -0.2, "RPBE": -0.2, "PBEsol": -0.19}, "initial-state_part_in_r²SCAN_eV": -0.09, "final-state_part_in_r²SCAN_eV": -0.11}], "in_r²SCAN": {"bader_charge_without_and_with_the_hole_e": [0.21, -0.38], "correction_for_the_hole's_images_already_included_eV": 0.0}}], "agreement_of_the_functionals": {"shifts_whose_sign_they_agree_on": 7, "shifts_whose_sign_they_disagree_on": 0, "other_shifts_within_0.1_eV_of_zero_in_one_or_more": 1, "their_mean_span": "0.08 eV, or 12% of the shifts' mean size"}, "clean_face's_top_atoms'_binding_energies_in_r²SCAN_eV": ["W bonded to 10 W, 0.0 Å deep: 31.16", "W bonded to 14 W, 2.2 Å deep: 31.40"], "structure": {"about": "In Å, with z along the outward normal. The atoms with lines are numbered, and the rest of the species and the slab's nearest atoms follow.", "cell_ang": [[10.951, 0.0, 0.0], [-3.65, 10.325, 0.0], [0.0, 0.0, 21.0]], "atoms": ["Ga1 0.00 0.00 0.00", "C2 4.89 0.33 -0.39", "C3 -0.89 -1.72 0.65", "C4 0.60 1.00 1.59", "W5 6.42 1.16 -2.07", "W6 -0.91 -1.43 -1.98", "W7 -1.82 1.18 -2.09", "W8 3.66 1.21 -2.09", "H 1.23 0.35 2.20", "H -0.29 1.29 2.16", "H 1.15 1.90 1.31", "H 4.83 -0.71 0.02", "H 4.09 0.90 0.15", "H 5.85 0.73 0.02", "H -1.35 -2.54 0.07", "H -0.08 -2.18 1.22", "H -1.68 -1.34 1.31", "W 4.60 -1.38 -2.07", "W 0.97 1.22 -2.11", "W -2.70 -0.10 -4.26", "W 4.60 2.48 -4.27", "W 2.77 -0.10 -4.26", "W 5.50 -0.10 -4.27", "W -3.60 -1.43 -2.13", "W -0.89 2.48 -4.27", "W 2.76 3.76 -2.12", "W -2.71 3.74 -2.11", "W 7.34 2.48 -4.28", "W 0.04 -4.01 -2.13", "W 1.85 -1.38 -2.10", "W -1.80 -2.69 -4.28", "W 5.49 3.77 -2.11", "W 0.02 -0.10 -4.26", "W -2.72 -3.99 -2.14", "W 1.85 2.49 -4.29", "W 0.93 -2.68 -4.26", "W 0.02 3.78 -2.12"]}, "run_times": ["the ground state of a slab in VASP, in PBEsol and then RPBE and then r²SCAN (77 atoms): 6,380 s on 16 vCPUs (AMD EPYC).", "a core hole of a slab in VASP, in PBEsol and then RPBE and then r²SCAN, 8 runs (77 atoms): 4,580 to 13,288 s each on 16 vCPUs (AMD EPYC, Intel Xeon)."]}